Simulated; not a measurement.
{"formula": "Y2MnCrO6", "space_group": "P2_1/c", "property": "shifts of the vibrations at Γ with pressure", "method": {"name": "harmonic modes at Γ, from force constants by displacements in r²SCAN+U, in cells with 2% less and more volume, with the shape and atoms relaxed, in the same magnetic order", "program": "The DFT code, with our own scripts for the modes and their slopes", "known_error": "We haven't tested a magnet's slopes against measurement, but in 14 insulators without moments, half of 62 measured slopes, all under 10 cm⁻¹ per GPa, were met within 0.4."}, "notes": ["A Grüneisen parameter is −d ln ν/d ln V, and a slope is that times the frequency over the bulk modulus, both at zero pressure and 0 K.", "In our tests, two codes' Grüneisen parameters differed by up to 0.15 for lines above 170 cm⁻¹, and mostly by up to 0.4 for those from 90 to 150, and none under 90 was compared. For a line near 90 cm⁻¹ that pressure softens fast, they were −5.9 and −4.4.", "Polar modes are taken at their transverse frequencies.", "The magnetic order lowers the symmetry, and so splits some lines. Their means are given.", "The cell's angles change too, so the axes' changes needn't add up to the volume's.", "Wavevectors q are in the reciprocal axes of the conventional cell.", "The remaining notes are on the crystal's structure and ground state.", "In our tests on oxides, the gap in r²SCAN with a U missed measured ones by 0.5 eV on average, and was about as often too wide as too narrow.", "r²SCAN+U can choose the wrong magnetic order, or give one to a crystal that really has none."], "caution": "Some of these results are doubtful; see the notes after them.", "values": {"highest_mode_slope_cm-1_per_GPa": 5.7, "highest_mode_gruneisen_parameter": 1.66, "least_gruneisen_parameter_of_modes_from_50_cm-1": 0.76, "modes": [{"frequency_cm-1": 115, "symmetry": "Au", "allowed_in": "infrared", "gruneisen_parameter": 2.4, "slope_cm-1_per_GPa": 1.4, "kinetic_energy_and_motion": "Y 75%"}, {"frequency_cm-1": 131, "symmetry": "Au", "allowed_in": "infrared", "gruneisen_parameter": 1.9, "slope_cm-1_per_GPa": 1.3, "kinetic_energy_and_motion": "Y 68%, Mn 17%"}, {"frequency_cm-1": 146, "symmetry": "Bg", "allowed_in": "Raman", "gruneisen_parameter": 1.4, "slope_cm-1_per_GPa": 1.1, "kinetic_energy_and_motion": "Y 95%"}, {"frequency_cm-1": 149, "symmetry": "Bu", "allowed_in": "infrared", "gruneisen_parameter": 1.6, "slope_cm-1_per_GPa": 1.2, "kinetic_energy_and_motion": "Y 63%, Mn 19%"}, {"frequency_cm-1": 151, "symmetry": "Ag", "allowed_in": "Raman", "gruneisen_parameter": 1.4, "slope_cm-1_per_GPa": 1.1, "kinetic_energy_and_motion": "Y 95%"}, {"frequency_cm-1": 168, "symmetry": "Ag", "allowed_in": "Raman", "gruneisen_parameter": 2.9, "slope_cm-1_per_GPa": 2.5, "kinetic_energy_and_motion": "Y 88%"}, {"frequency_cm-1": 177, "symmetry": "Bu", "allowed_in": "infrared", "gruneisen_parameter": 3.51, "slope_cm-1_per_GPa": 3.2, "kinetic_energy_and_motion": "O 44%, Y 40%"}, {"frequency_cm-1": 184, "symmetry": "Ag", "allowed_in": "Raman", "gruneisen_parameter": 2.08, "slope_cm-1_per_GPa": 2.0, "kinetic_energy_and_motion": "Y 87%"}, {"frequency_cm-1": 186, "symmetry": "Au", "allowed_in": "infrared", "gruneisen_parameter": 1.98, "slope_cm-1_per_GPa": 1.9, "kinetic_energy_and_motion": "O 45%, Cr 21%, Mn 18%"}, {"frequency_cm-1": 194, "symmetry": "Bg", "allowed_in": "Raman", "gruneisen_parameter": 2.29, "slope_cm-1_per_GPa": 2.3, "kinetic_energy_and_motion": "Y 68%, O 32%"}, {"frequency_cm-1": 198, "symmetry": "Bu", "allowed_in": "infrared", "gruneisen_parameter": 1.54, "slope_cm-1_per_GPa": 1.6, "kinetic_energy_and_motion": "Mn 32%, O 30%, Cr 22%"}, {"frequency_cm-1": 211, "symmetry": "Bu", "allowed_in": "infrared", "gruneisen_parameter": 1.67, "slope_cm-1_per_GPa": 1.8, "kinetic_energy_and_motion": "Y 38%, Cr 23%, O 20%"}, {"frequency_cm-1": 215, "symmetry": "Bg", "allowed_in": "Raman", "gruneisen_parameter": 1.34, "slope_cm-1_per_GPa": 1.5, "kinetic_energy_and_motion": "Y 90%"}, {"frequency_cm-1": 230, "symmetry": "Au", "allowed_in": "infrared", "gruneisen_parameter": 0.93, "slope_cm-1_per_GPa": 1.1, "kinetic_energy_and_motion": "Mn 53%, Cr 26%"}, {"frequency_cm-1": 236, "symmetry": "Au", "allowed_in": "infrared", "gruneisen_parameter": 1.48, "slope_cm-1_per_GPa": 1.8, "kinetic_energy_and_motion": "Y 42%, Mn 25%, Cr 22%"}, {"frequency_cm-1": 262, "symmetry": "Bg", "allowed_in": "Raman", "gruneisen_parameter": 1.64, "slope_cm-1_per_GPa": 2.2, "kinetic_energy_and_motion": "O 81%, Y 19%"}, {"frequency_cm-1": 272, "symmetry": "Ag", "allowed_in": "Raman", "gruneisen_parameter": 1.52, "slope_cm-1_per_GPa": 2.1, "kinetic_energy_and_motion": "O 89%"}, {"frequency_cm-1": 275, "symmetry": "Au", "allowed_in": "infrared", "gruneisen_parameter": 1.95, "slope_cm-1_per_GPa": 2.8, "kinetic_energy_and_motion": "O 54%, Mn 23%, Cr 22%"}, {"frequency_cm-1": 283, "symmetry": "Bu", "allowed_in": "infrared", "gruneisen_parameter": 2.07, "slope_cm-1_per_GPa": 3.0, "kinetic_energy_and_motion": "Mn 54%, O 20%, Cr 16%"}, {"frequency_cm-1": 283, "symmetry": "Au", "allowed_in": "infrared", "gruneisen_parameter": 1.09, "slope_cm-1_per_GPa": 1.6, "kinetic_energy_and_motion": "O 50%, Mn 25%, Cr 21%"}, {"frequency_cm-1": 297, "symmetry": "Bg", "allowed_in": "Raman", "gruneisen_parameter": 0.98, "slope_cm-1_per_GPa": 1.5, "kinetic_energy_and_motion": "O 92%"}, {"frequency_cm-1": 306, "symmetry": "Bu", "allowed_in": "infrared", "gruneisen_parameter": 1.22, "slope_cm-1_per_GPa": 1.9, "kinetic_energy_and_motion": "O 39%, Mn 35%"}, {"frequency_cm-1": 309, "symmetry": "Au", "allowed_in": "infrared", "gruneisen_parameter": 1.25, "slope_cm-1_per_GPa": 2.0, "kinetic_energy_and_motion": "O 45%, Mn 24%, Cr 18%"}, {"frequency_cm-1": 313, "symmetry": "Ag", "allowed_in": "Raman", "gruneisen_parameter": 1.14, "slope_cm-1_per_GPa": 1.8, "kinetic_energy_and_motion": "O 90%"}, {"frequency_cm-1": 332, "symmetry": "Bu", "allowed_in": "infrared", "gruneisen_parameter": 1.49, "slope_cm-1_per_GPa": 2.5, "kinetic_energy_and_motion": "Cr 42%, Mn 34%, O 21%"}, {"frequency_cm-1": 332, "symmetry": "Au", "allowed_in": "infrared", "gruneisen_parameter": 1.62, "slope_cm-1_per_GPa": 2.8, "kinetic_energy_and_motion": "Mn 38%, Cr 31%, O 22%"}, {"frequency_cm-1": 342, "symmetry": "Ag", "allowed_in": "Raman", "gruneisen_parameter": 0.76, "slope_cm-1_per_GPa": 1.3, "kinetic_energy_and_motion": "O 99%"}, {"frequency_cm-1": 343, "symmetry": "Bg", "allowed_in": "Raman", "gruneisen_parameter": 1.66, "slope_cm-1_per_GPa": 2.9, "kinetic_energy_and_motion": "O 96%"}, {"frequency_cm-1": 351, "symmetry": "Bu", "allowed_in": "infrared", "gruneisen_parameter": 0.77, "slope_cm-1_per_GPa": 1.4, "kinetic_energy_and_motion": "O 61%, Cr 22%"}, {"frequency_cm-1": 354, "symmetry": "Ag", "allowed_in": "Raman", "gruneisen_parameter": 1.6, "slope_cm-1_per_GPa": 2.9, "kinetic_energy_and_motion": "O 97%"}, {"frequency_cm-1": 362, "symmetry": "Au", "allowed_in": "infrared", "gruneisen_parameter": 1.19, "slope_cm-1_per_GPa": 2.2, "kinetic_energy_and_motion": "O 67%"}, {"frequency_cm-1": 370, "symmetry": "Bu", "allowed_in": "infrared", "gruneisen_parameter": 0.82, "slope_cm-1_per_GPa": 1.6, "kinetic_energy_and_motion": "O 54%, Cr 30%"}, {"frequency_cm-1": 379, "symmetry": "Bg", "allowed_in": "Raman", "gruneisen_parameter": 1.08, "slope_cm-1_per_GPa": 2.1, "kinetic_energy_and_motion": "O 98%"}, {"frequency_cm-1": 385, "symmetry": "Au", "allowed_in": "infrared", "gruneisen_parameter": 1.78, "slope_cm-1_per_GPa": 3.5, "kinetic_energy_and_motion": "O 60%, Cr 32%"}, {"frequency_cm-1": 402, "symmetry": "Bu", "allowed_in": "infrared", "gruneisen_parameter": 1.93, "slope_cm-1_per_GPa": 4.0, "kinetic_energy_and_motion": "O 61%, Cr 28%"}, {"frequency_cm-1": 410, "symmetry": "Au", "allowed_in": "infrared", "gruneisen_parameter": 1.26, "slope_cm-1_per_GPa": 2.7, "kinetic_energy_and_motion": "O 71%, Cr 19%"}, {"frequency_cm-1": 417, "symmetry": "Ag", "allowed_in": "Raman", "gruneisen_parameter": 1.41, "slope_cm-1_per_GPa": 3.0, "kinetic_energy_and_motion": "O 96%"}, {"frequency_cm-1": 422, "symmetry": "Bg", "allowed_in": "Raman", "gruneisen_parameter": 1.66, "slope_cm-1_per_GPa": 3.6, "kinetic_energy_and_motion": "O 90%"}, {"frequency_cm-1": 432, "symmetry": "Bu", "allowed_in": "infrared", "gruneisen_parameter": 1.67, "slope_cm-1_per_GPa": 3.7, "kinetic_energy_and_motion": "O 53%, Mn 22%, Cr 21%"}, {"frequency_cm-1": 449, "symmetry": "Bu", "allowed_in": "infrared", "gruneisen_parameter": 1.52, "slope_cm-1_per_GPa": 3.5, "kinetic_energy_and_motion": "O 79%; stretches Mn–O"}, {"frequency_cm-1": 473, "symmetry": "Au", "allowed_in": "infrared", "gruneisen_parameter": 1.78, "slope_cm-1_per_GPa": 4.3, "kinetic_energy_and_motion": "O 86%"}, {"frequency_cm-1": 474, "symmetry": "Ag", "allowed_in": "Raman", "gruneisen_parameter": 1.44, "slope_cm-1_per_GPa": 3.5, "kinetic_energy_and_motion": "O 100%"}, {"frequency_cm-1": 497, "symmetry": "Ag", "allowed_in": "Raman", "gruneisen_parameter": 1.1, "slope_cm-1_per_GPa": 2.8, "kinetic_energy_and_motion": "O 100%"}, {"frequency_cm-1": 499, "symmetry": "Bg", "allowed_in": "Raman", "gruneisen_parameter": 1.12, "slope_cm-1_per_GPa": 2.9, "kinetic_energy_and_motion": "O 99%"}, {"frequency_cm-1": 506, "symmetry": "Bu", "allowed_in": "infrared", "gruneisen_parameter": 1.56, "slope_cm-1_per_GPa": 4.0, "kinetic_energy_and_motion": "O 91%; stretches Cr–O"}, {"frequency_cm-1": 514, "symmetry": "Au", "allowed_in": "infrared", "gruneisen_parameter": 1.51, "slope_cm-1_per_GPa": 4.0, "kinetic_energy_and_motion": "O 93%"}, {"frequency_cm-1": 516, "symmetry": "Bu", "allowed_in": "infrared", "gruneisen_parameter": 1.13, "slope_cm-1_per_GPa": 3.0, "kinetic_energy_and_motion": "O 94%"}, {"frequency_cm-1": 535, "symmetry": "Bg", "allowed_in": "Raman", "gruneisen_parameter": 1.0, "slope_cm-1_per_GPa": 2.8, "kinetic_energy_and_motion": "O 100%"}, {"frequency_cm-1": 536, "symmetry": "Au", "allowed_in": "infrared", "gruneisen_parameter": 1.45, "slope_cm-1_per_GPa": 4.0, "kinetic_energy_and_motion": "O 78%, Cr 18%; stretches Cr–O and Mn–O"}, {"frequency_cm-1": 549, "symmetry": "Au", "allowed_in": "infrared", "gruneisen_parameter": 1.54, "slope_cm-1_per_GPa": 4.3, "kinetic_energy_and_motion": "O 82%, Cr 18%; stretches Cr–O"}, {"frequency_cm-1": 550, "symmetry": "Ag", "allowed_in": "Raman", "gruneisen_parameter": 1.76, "slope_cm-1_per_GPa": 5.0, "kinetic_energy_and_motion": "O 100%; stretches Cr–O and Mn–O"}, {"frequency_cm-1": 561, "symmetry": "Bu", "allowed_in": "infrared", "gruneisen_parameter": 1.28, "slope_cm-1_per_GPa": 3.7, "kinetic_energy_and_motion": "O 86%; stretches Cr–O and Mn–O"}, {"frequency_cm-1": 583, "symmetry": "Bu", "allowed_in": "infrared", "gruneisen_parameter": 2.06, "slope_cm-1_per_GPa": 6.2, "kinetic_energy_and_motion": "O 87%; stretches Mn–O and Cr–O"}, {"frequency_cm-1": 590, "symmetry": "Au", "allowed_in": "infrared", "gruneisen_parameter": 1.63, "slope_cm-1_per_GPa": 5.0, "kinetic_energy_and_motion": "O 79%, Mn 20%; stretches Mn–O"}, {"frequency_cm-1": 626, "symmetry": "Bg", "allowed_in": "Raman", "gruneisen_parameter": 1.37, "slope_cm-1_per_GPa": 4.4, "kinetic_energy_and_motion": "O 100%; stretches Cr–O and Mn–O"}, {"frequency_cm-1": 668, "symmetry": "Ag", "allowed_in": "Raman", "gruneisen_parameter": 1.64, "slope_cm-1_per_GPa": 5.6, "kinetic_energy_and_motion": "O 100%; stretches Mn–O and Cr–O"}, {"frequency_cm-1": 672, "symmetry": "Bg", "allowed_in": "Raman", "gruneisen_parameter": 1.66, "slope_cm-1_per_GPa": 5.7, "kinetic_energy_and_motion": "O 98%; stretches Cr–O and Mn–O"}], "bulk_modulus_GPa": 195, "percent_change_of_axes_for_1_percent_of_volume": {"a": 0.35, "b": 0.32, "c": 0.31}}, "structure": {"cell": {"a": 5.291, "b": 5.679, "c": 9.047, "beta": 125.21}, "sites": [["Y", "4e", 0.2696, 0.0741, 0.7506], ["Mn", "2a", 0, 0, 0], ["Cr", "2d", 0.5, 0, 0.5], ["O", "4e", 0.1359, 0.0373, 0.2445], ["O", "4e", 0.2534, 0.6838, 0.0568], ["O", "4e", 0.3649, 0.1953, 0.0524]], "relaxed_in": "r²SCAN+U (U = 1.7 eV on Mn and 1 eV on Cr)", "starting_structure": "a calculated one from the Materials Project"}, "ground_state": {"method": "r²SCAN+U", "program": "dft", "energy_above_hull_meV_per_atom": 26, "magnetic_order": "antiferromagnetic"}, "notes_on_the_results": {"notes": ["Its harmonic spectrum, by frozen waves, has a mode of 36i cm⁻¹ at q = (0, 1/3, 0), so the crystal may distort at 0 K, and all of this is for the undistorted structure.", "The remaining notes are on the crystal's structure and ground state.", "Another structure of this formula, one from the Materials Project in space group P2_1/c too but with its atoms arranged differently, lies 17 meV per atom below the crystal."]}, "run_times": {"this_property": ["r²SCAN+U relaxation in a fixed cell, 9 runs (40 atoms, 100 k-points, spin-polarised): from 95 s (1 step) to 4.6 min (5 steps) on 16 vCPUs (AMD EPYC), summing to 31 min.", "r²SCAN+U finite-difference Γ-point phonons with their ground state, 3 runs (40 atoms, 60 k-points, spin-polarised): 70 to 81 min each on 16 vCPUs (AMD EPYC), summing to 3.8 h.", "Together these used 70 vCPU-hours."]}}